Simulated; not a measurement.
{"formula": "Ba2TeS4", "space_group": "P2_1/m", "property": "relaxed structure and formation energy", "method": {"name": "r²SCAN+rVV10", "program": "dft"}, "notes": ["A learned potential took the relaxation's first steps, and DFT finished it. No distortion of lower symmetry was looked for, except any that an order of spins or orbitals brings, so the crystal may be unstable against one.", "The values with spin–orbit coupling rest on a further run, with no atom moved. All the others leave it out.", "The hull is built from a list of measured and predicted phases of these elements, in the same method. Most of those were relaxed by a learned potential and then loosely by DFT, which in a few left the potential's cell as it was.", "A label such as Ba1 counts that element's sites, in the structure's order.", "The formation energy is relative to bcc Ba, trigonal Te and orthorhombic S₈.", "Our list of phases has no other structure of this formula, so none was compared.", "The gap in r²SCAN+rVV10 is typically 20 to 30% too narrow, by our tests."], "structure": {"cell": {"a": 7.162, "b": 6.627, "c": 8.965, "beta": 108.8}, "sites": [["Ba", "2e", 0.096, 0.25, 0.4153], ["Ba", "2e", 0.727, 0.25, 0.9377], ["Te", "2e", 0.5358, 0.25, 0.3425], ["S", "2e", 0.1999, 0.25, 0.0945], ["S", "2e", 0.8107, 0.25, 0.6142], ["S", "4f", 0.3143, 0.0132, 0.7531]], "relaxed_in": "r²SCAN+rVV10", "before_relaxation": {"source": "a calculated one from the Alexandria database", "space_group": "P2_1/m", "cell": {"a": 7.296, "b": 6.719, "c": 9.157, "beta": 109.23}, "sites": [["Ba", "2e", 0.0986, 0.25, 0.418], ["Ba", "2e", 0.7314, 0.25, 0.9326], ["Te", "2e", 0.5381, 0.25, 0.3384], ["S", "2e", 0.196, 0.25, 0.1009], ["S", "2e", 0.81, 0.25, 0.6088], ["S", "4f", 0.3149, 0.0127, 0.756]]}}, "values": {"formation_energy_eV_per_atom": -1.419, "energy_above_hull_meV_per_atom": 59, "cohesive_energy_eV_per_atom": 4.17, "band_gap_eV": 1.73, "gap_is_direct": true, "least_direct_gap_eV": 1.73, "density_g_per_cm3": 4.37, "volume_Å3_per_atom": 28.77, "magnetic_order": "none", "formation_energy_with_spin_orbit_eV_per_atom": -1.414, "band_gap_with_spin_orbit_eV": 1.7, "least_direct_gap_with_spin_orbit_eV": 1.7, "dimensions_of_bonding": 3, "is_polar": false, "nearest_neighbours_Å": {"Te–S": 2.35, "Ba–S": 3.12}, "neighbours": {"Ba1": "8 S at 3.12 to 3.41 Å and 1 Te at 3.42 Å [1 more Te at 3.85 Å]", "Ba2": "8 S at 3.14 to 3.38 Å", "Te": "4 S (2 at 2.35, 1 at 2.59 and 1 at 2.70 Å) and 1 Ba at 3.42 Å", "S1": "1 Te at 2.70 Å and 4 Ba (1 at 3.19, 1 at 3.22 and 2 at 3.38 Å)", "S2": "1 Te at 2.59 Å and 4 Ba (1 at 3.12, 1 at 3.14 and 2 at 3.41 Å)", "S3": "1 Te at 2.35 Å and 4 Ba at 3.28 to 3.37 Å"}, "lowest_mixture_of_other_formulas": [{"formula": "BaTeS3", "space_group": "Pnma", "share_of_atoms": 0.714, "formation_energy_eV_per_atom": -1.089, "structure_is_from": "the Materials Project"}, {"formula": "BaS", "space_group": "Fm-3m", "share_of_atoms": 0.286, "formation_energy_eV_per_atom": -2.448, "structure_is_from": "the Materials Project"}], "energy_above_that_mixture_meV_per_atom": 59}, "notes_on_the_results": {"notes": ["Through its 8 S, Ba1 shares faces with 3 Ba and 1 Te, edges with 3 Ba and 2 Te, and corners with 7 Ba and 1 Te. Through its 8 S, Ba2 shares a face with 1 Ba, edges with 7 Ba and 3 Te, and corners with 7 Ba and 2 Te. Through its 4 S, Te shares a face with 1 Ba, edges with 5 Ba, and corners with 3 Ba.", "No moments survive from a start with parallel spins.", "The band gap is direct, at the zone-boundary point k = (0, 0, 0.5). Here k is in the reciprocal axes of the conventional cell."], "on_the_method": {"known_error": "On compounds with a large volume per atom in our tests, it missed measured formation enthalpies by 0.06 eV per atom and volumes by 1.7% on average. Its competing phases and elements may have used any of our builds. Put on one zero, their energies agreed within 0.13 meV per atom in nine of ten, but about one magnetic run in fifty ended in another state."}}, "run_times": {"relaxation_and_ground_state": ["The learned potential PET-MAD, first guess at the structure, which DFT may not use (14 atoms): 13 s on 4 vCPUs (AMD EPYC).", "r²SCAN+rVV10 single point, 2 runs (14 atoms): 10 s (18 k-points) and 13 s (24 k-points, spin-polarised) on 4 vCPUs (AMD EPYC).", "r²SCAN+rVV10 single point (14 atoms, 96 k-points): 10 s on 16 vCPUs (AMD EPYC).", "r²SCAN+rVV10 relaxation (14 atoms, 24 k-points, 8 steps): 12 s on 16 vCPUs (AMD EPYC).", "r²SCAN+rVV10 single point with band energies, 2 runs (14 atoms, 24 k-points): 8 s (bands at 31 k-points) and 13 s (bands at 86 k-points) on 16 vCPUs (AMD EPYC).", "r²SCAN+rVV10+SOC single point with band energies (14 atoms, 18 k-points, bands at 13 k-points): 13 s on 16 vCPUs (AMD EPYC).", "Together these used 17 vCPU-minutes."]}}